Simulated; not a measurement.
{"formula": "Ca3Ag4Au4", "space_group": "Immm", "property": "orbital make-up of the electronic states", "method": {"name": "r²SCAN, with Löwdin's projections of the states", "program": "our DFT code", "known_error": "In our tests on 61 crystals, our DFT code and VASP agreed within 0.05 eV on a centre and 1 point on a share nine times in ten, but another choice of orbitals often changes a share by 10 to 60% of itself, and typically moves a centre by 0.1 eV, or by 0.3 for an early metal's d and 0.7 for a metal's p."}, "notes": ["Our DFT code projects the states on free atoms' orbitals, made orthogonal by Löwdin's method, and our own script averages over energy, so counts and shares are approximate.", "A shell's centre is the mean energy of the middle 80% of its filled states, over all its element's atoms, and its marks are the means around their 10% and 90% points. Its count includes its share of the bonds, so a formally empty shell has one too.", "Energies are from the Fermi level, and states are counted down to −12 eV. A shell may have gaps between its marks, so its centre is a mean and needn't be a level. Weight in a distant band can pull a mark far out, and the centre too.", "Densities of states are of both spins, and are converged to about 5%, except beside narrow peaks and in dips. Those at the Fermi level are averaged over about 0.1 eV, so beside a steep edge they take in its tail.", "The empty d shell of Ca is projected on for the shares, and not for the counts.", "The d shell of Ca is wide enough to take in part of the neighbours' states, so its weight at the Fermi level can be too high.", "These states are calculated without spin–orbit coupling, which would split Au 5d."], "caution": "Some of these results are doubtful; see the notes after them.", "values": {"filled_shells": {"Ag 4d": {"electrons_per_atom": 9.9, "centre_eV": -4.76, "lower_mark_eV": -6.0, "upper_mark_eV": -3.2}, "Au 5d": {"electrons_per_atom": 9.8, "centre_eV": -4.57, "lower_mark_eV": -5.9, "upper_mark_eV": -3.2}}, "states_at_the_fermi_level_per_eV_per_atom": 0.33, "mean_states_per_eV_per_atom_in_ranges_from_the_fermi_level": {"−1.5 to 0 eV": 0.29, "−0.3 to 0 eV": 0.33, "0 to 0.3 eV": 0.36, "0 to 1.5 eV": 0.44}, "shares_at_the_fermi_level_percent": {"Ca 3d": 24, "Au 5d": 5, "Ag 4d": 4, "the rest": 67}, "states_at_the_fermi_level_per_eV_per_atom_of_its_element": {"Ca 3d": 0.29, "Ag 4d": 0.037, "Au 5d": 0.042}}, "structure": {"cell": {"a": 4.357, "b": 7.61, "c": 14.792}, "sites": [["Ca", "2a", 0, 0, 0], ["Ca", "4j", 0.5, 0, 0.3704], ["Ag", "8l", 0, 0.3016, 0.3264], ["Au", "4h", 0, 0.1837, 0.5], ["Au", "4i", 0, 0, 0.218]], "relaxed_in": "r²SCAN", "starting_structure": "a calculated one from the Alexandria database"}, "ground_state": {"method": "r²SCAN", "program": "our DFT code", "energy_above_hull_meV_per_atom": 53, "magnetic_order": "none"}, "notes_on_the_results": {"notes": ["Within 1.5 eV of the Fermi level the density of states, per eV and atom and averaged over about 0.1 eV, is highest (0.77) at the upper end of that range. Within 1.5 eV of the Fermi level it is lowest (0.23) at −1.45 eV.", "The rest of the states lies in shells that aren't named, such as most elements' outer s, or in no orbital, as between the atoms. At the Fermi level it is so large that the named shells are a poor description. Most metals' empty p shells aren't projected on, so their neighbours' counts and shares take in part of that weight."]}, "run_times": {"this_property": ["Our DFT code, r²SCAN single point with density of states, 2 runs (11 atoms, 9×9×9 k-mesh, 16×16×16 k-mesh for the density of states): 67 s to 2.4 min each on 16 vCPUs.", "Of these, the runs added for the analysis of the shells (methods run: r²SCAN) used 18 vCPU-minutes.", "Of these, the runs added for the analysis of the Fermi level (methods run: r²SCAN) used 38 vCPU-minutes.", "A calculation may also rest on runs that weren't added for it."]}}